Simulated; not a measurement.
{"formula": "Pu2F5", "space_group": "Ibam", "property": "relaxed structure and formation energy", "method": {"name": "r²SCAN+U (U = 1 eV on Pu)", "program": "dft", "known_error": "On 18 oxides and halides of Np and Pu in our tests, each left out of the fit of its elements' energies, it missed measured formation enthalpies by 0.04 eV per atom on average, but, partly against estimated enthalpies, it put some halides 0.05 to 0.27 too low."}, "notes": ["A learned potential took the relaxation's first steps, and DFT finished it. No distortion of lower symmetry was looked for, except any that an order of spins or orbitals brings, so the crystal may be unstable against one.", "The values with spin–orbit coupling rest on a further run, with no atom moved and the spins started along c. All the others leave it out.", "The hull is built from a list of measured and predicted phases of these elements, in the same method. Most of those were relaxed by a learned potential and then loosely by DFT, which in a few left the potential's cell as it was.", "The energies of the metals with a U, and of O₂, F₂ and Cl₂, each have a shift that is fitted to measured formation enthalpies.", "The density takes Pu's mass number as 244.", "A label such as F1 counts that element's sites, in the structure's order.", "The formation energy is relative to Pu's fitted energy and F₂'s fitted energy.", "Our list of phases has no other structure of this formula, so none was compared.", "The moments on plutonium are the spins alone, without the orbital moment, which opposes the spin and is usually as large or larger. The real moments on plutonium, and their order, may be quite different, and in many such metals they vanish. With five 5f electrons plutonium's real moment is about 1 μB at most, and with six it is zero, so a larger spin here doesn't mean a larger real moment.", "Plutonium has no stable isotope, so this crystal is radioactive.", "The formation energy isn't corrected for spin–orbit coupling.", "r²SCAN+U can choose the wrong magnetic order, or give one to a crystal that really has none."], "caution": "Some of these results are doubtful; see the notes after them.", "values": {"formation_energy_eV_per_atom": -4.011, "energy_above_hull_meV_per_atom": 16, "band_gap_eV": 0.0, "states_at_fermi_level_per_eV_per_atom": 1.27, "unenhanced_sommerfeld_coefficient_mJ_per_K2_per_mol_of_atoms": 2.99, "density_g_per_cm3": 10.07, "volume_Å3_per_atom": 13.74, "magnetic_order": "antiferromagnetic", "kind_of_order_is_decided_in_this_method": false, "net_moment_μB_per_formula_unit": 0.0, "band_gap_with_spin_orbit_eV": 0.0, "states_at_fermi_level_with_spin_orbit_per_eV_per_atom": 1.25, "dimensions_of_bonding": 3, "is_polar": false, "nearest_neighbours_Å": {"Pu–F": 2.45}, "neighbours": {"Pu": "10 F at 2.45 to 2.74 Å", "F1": "4 Pu at 2.52 Å", "F2": "4 Pu (2 at 2.49 and 2 at 2.58 Å)", "F3": "4 Pu (1 at 2.45, 1 at 2.49 and 2 at 2.74 Å)"}, "shortest_distances_of_other_pairs_Å": {"Pu–Pu": 3.95}, "lowest_mixture_of_other_formulas": [{"formula": "PuF3", "space_group": "P6_3cm", "share_of_atoms": 0.952, "formation_energy_eV_per_atom": -4.229, "structure_is_by_analogy": true}, {"formula": "Pu", "share_of_atoms": 0.048}], "energy_above_that_mixture_meV_per_atom": 16}, "structure": {"cell": {"a": 6.077, "b": 12.036, "c": 5.258}, "sites": [["Pu", "8j", 0.2431, 0.3778, 0], ["F", "4a", 0, 0, 0.25], ["F", "8g", 0, 0.2405, 0.25], ["F", "8j", 0.1516, 0.5792, 0]], "relaxed_in": "r²SCAN+U (U = 1 eV on Pu)", "before_relaxation": {"source": "a calculated one from the Alexandria database", "space_group": "Ibam", "cell": {"a": 6.109, "b": 12.119, "c": 5.299}, "sites": [["Pu", "8j", 0.2433, 0.3784, 0], ["F", "4a", 0, 0, 0.25], ["F", "8g", 0, 0.2381, 0.25], ["F", "8j", 0.1506, 0.5795, 0]]}}, "notes_on_the_results": {"notes": ["The states at the Fermi level are averaged over about 0.1 eV. Its bands overlap so little that this average may be what gives it most of them, so they and the Sommerfeld coefficient are only rough.", "Through its 10 F, Pu shares faces with 4 Pu, edges with 8 Pu, and corners with 2 Pu.", "The relaxed crystal is itself among the listed phases, one from Alexandria.", "The lowest calculated mixture of competing phases rests on the fitted energy of Pu, with which that metal's compounds can be off by 1 eV for each of its atoms. Alloys and other metal-rich compounds of Pu are left out in r²SCAN+U, and one of them might lower the mixture.", "The magnetic order is undecided, since the lowest states are too close to rank with confidence.", "Occupations of the f shells' natural orbitals, out of 1 for each spin, with U = 1 eV on Pu: Pu, majority 1.00 × 2, 0.99 × 3, 0.50, 0.03 and minority 0.02 × 2, 0.01 × 5. These 5f orbitals are found without spin–orbit coupling, which would mix them, so the real states are combinations of them.", "The electrons with a U may settle in several states, and this is the lowest that a search found in this cell.", "Any gap is under 0.05 eV, as the valence and conduction bands touch or nearly do.", "The crystal comes out as a metal with its U, which suits insulators: a U favours moments, and an order of charges or orbitals that would open a gap can be missed."]}, "run_times": {"relaxation_and_ground_state": ["The learned potential PET-OMat, first guess at the structure, which DFT may not use (14 atoms): 13 s on 4 vCPUs (Intel Xeon).", "r²SCAN+U single point, 10 runs (14 atoms, spin-polarised): from 51 s (48 k-points) to 5.3 min (96 k-points, light settings) on 4 vCPUs (Intel Xeon), summing to 18 min.", "r²SCAN+U single point, 9 runs (spin-polarised): from 33 s (28 atoms, 48 k-points, light settings) to 4.7 min (28 atoms, 240 k-points) on 16 vCPUs, summing to 16 min.", "r²SCAN+U search for the lowest filling of the orbitals, 2 runs (14 atoms, 16 k-points, spin-polarised, light settings): 49 s to 1.8 min each on 4 vCPUs (Intel Xeon).", "r²SCAN+U relaxation (14 atoms, 240 k-points, spin-polarised, 6 steps): 1.7 min on 16 vCPUs (AMD EPYC).", "r²SCAN+U single point with band energies (14 atoms, 480 k-points, bands at 324 k-points, spin-polarised): 3.2 min on 16 vCPUs (Intel Xeon).", "r²SCAN+U single point with density of states (14 atoms, 135 k-points, 1,080-point k-mesh for the density of states, spin-polarised): 99 s on 16 vCPUs (Intel Xeon).", "r²SCAN+U+SOC single point with density of states (14 atoms, 135 k-points, 1,080-point k-mesh for the density of states): 6.7 min on 16 vCPUs (Intel Xeon).", "Together these used 9.1 vCPU-hours."]}}